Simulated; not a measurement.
{"formula": "Y4Pd3Ge", "space_group": "Pmm2", "property": "Bader charges", "method": {"name": "r²SCAN, with Bader's analysis of the density", "program": "our DFT code", "known_error": "In our tests on over 100 crystals, our DFT code's and VASP's mean charges of an element differed by 0.01 e in the median, and by about 0.3 e at most, in perchlorates, where our DFT code's match a calculation with all the electrons."}, "notes": ["A Bader charge is not an oxidation state: in a salt it's usually smaller, and in an alloy it also counts how the atoms share the space.", "Our own script averages the atoms' charges, and gives any maximum of the density on a bond between two like atoms of a non-metal or metalloid to those atoms.", "Electrons between the atoms, as in an electride, count as an atom's unless the density has a maximum there."], "structure": {"cell": {"a": 3.902, "b": 4.343, "c": 10.699}, "sites": [["Y", "1a", 0, 0, 0], ["Y", "1b", 0, 0.5, 0.2773], ["Y", "1c", 0.5, 0, 0.498], ["Y", "1d", 0.5, 0.5, 0.7749], ["Pd", "1a", 0, 0, 0.7217], ["Pd", "1b", 0, 0.5, 0.5534], ["Pd", "1c", 0.5, 0, 0.2185], ["Ge", "1d", 0.5, 0.5, 0.0546]], "relaxed_in": "r²SCAN", "starting_structure": "a calculated one from the Alexandria database"}, "values": {"mean_charges_e": {"Y": 1.66, "Pd": -1.66, "Ge": -1.66}, "mean_basin_volumes_Å3": {"Y": 16.4, "Pd": 28.9, "Ge": 29.0}}, "ground_state": {"method": "r²SCAN", "program": "our DFT code", "energy_above_hull_meV_per_atom": 24, "magnetic_order": "none"}, "run_times": {"this_property": ["Our DFT code, r²SCAN single point with Bader charges (8 atoms, 528 k-points): 42 s on 4 vCPUs (AMD EPYC)."]}}